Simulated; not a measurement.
{"reaction": "[Fe(C₆H₄O₂)(H₂O)₄] + C₆H₄O₂²⁻ ⇌ [Fe(C₆H₄O₂)₂(H₂O)]²⁻ + 3 H₂O", "what": "Binding of C₆H₄O₂²⁻, to give Fe(II) with 2 × catecholate, at a net charge of −2", "ligand": {"name": "catecholate", "as_a_neutral_molecule": "C₆H₆O₂", "SMILES_without_its_movable_protons,_and_with_its_donors_numbered": "[O-:1]c1ccccc1[O-:2]"}, "about": "An equilibrium in water at 25 °C and infinite dilution, of the sort that decides what wet etches, cleans and polishes dissolve and keep in solution. A complex here has one central atom, and is given in its lowest form found, with whatever number of bound waters that has. Ions and ligands are crossed to fill series, so many of these species would really precipitate, polymerise or react further, or form too slowly to be seen, and none of that is considered.", "series": ["Binding of C₆H₄O₂²⁻, to give M(II) with 2 × catecholate, at a net charge of −2", "Binding of L, with a charge of −2, to give Fe(II) with 2 × L, at a net charge of −2", "Binding of C₆H₄O₂²⁻, to give Fe(II) with n × catecholate, at a net charge of +2 − 2n"], "method": {"solvent": "There are two models of the water, both inside a continuum. The fuller one gives each solute 12 explicit outer waters, beyond any that are bound to its centre. The other has no outer waters. The continuum has no hydrogen bonds, and hydrates small or highly charged ions too weakly, so without outer waters a reaction that neutralises charge is often too favourable by many powers of ten.", "structures": "The learned potential OrbMol-v2, with a cheap continuum and corrections from DFT, searched the number of bound waters, the donors, the protons' places, the shape and the conformation. The lowest forms were then relaxed in B3LYP-D4 by PySCF, in C-PCM water with SMD's radii, with def2-SVP on H to F, def2-TZVP on heavier atoms (less the main groups' f functions), and diffuse functions on N, chalcogens and halogens. They were ranked by their free energy in ωB97M-V, the main method, less 8 kJ/mol for each bound water, which is our estimate of its gain from outer waters. The lowest was given outer waters, as were any close second and any likely form with one or two more bound waters, which may last only among outer ones. The lowest of those was then taken, by that method and the potential's vibrations, or by DFT's own where those were in doubt. It's used in every method. The model with no outer waters uses the form from which that cluster was begun, which needn't be its own lowest. Except under its clusters, a species is described below as it is with no outer waters.", "outer_waters": "The learned potential searched about 250 arrangements of the outer waters on that form, and B3LYP-D4 relaxed the whole of the likeliest cluster in which the solute keeps its protons and ligands. Its vibrations are from one-sided differences of DFT's forces, less the potential's estimate of their anharmonic error. A solute X has the chemical potential of X(H₂O)₁₂, less that of (H₂O)₁₂ at a twelfth of the liquid's concentration. One minimum so stands for the liquid's many arrangements. Bound waters may come off as it relaxes, which leaves more than 12 outer ones, and those further ones are subtracted at water's own chemical potential. The solute's conformation isn't searched again among the waters, so it may keep an inner hydrogen bond that they would really open. A free ligand, or an ion with only water's ligands, usually has the mean of two or three independent searches. Any CCSD(T) value with outer waters is ωB97M-V's, plus what CCSD(T) changes in the reaction without them, in which each proton is for this counted as H₃O⁺ less H₂O. There is none if a species has another form among the waters.", "free_energies": "All methods share the terms for nuclear motion: a rigid rotor with B3LYP-D4's unscaled harmonic vibrations, from differences of its forces, with Grimme's free-rotor entropy for modes under about 100 cm⁻¹. Small imaginary wavenumbers, which waters' nearly free turns often give, count as real. The terms include the spin's multiplicity and the symmetry number, which for a complex and its clusters is that of its donors on the nearest ideal polyhedron, halved if it's chiral and its ligand isn't. A linear complex has the whole molecule's, if that is larger. Other forms, conformers and orbital degeneracy aren't counted. Solutes are at 1 mol/L, and water is the pure liquid.", "stand_ins": "So it searched again, with a closed-shell element standing in for the centre, for the forms and outer waters of [Fe(C₆H₄O₂)₂]²⁻. DFT relaxed both results with the real element, and the second was taken if it was clearly lower or a new form.", "energies": "Final energies are single points by PySCF, in the def2-TZVPD basis with density fitting, in SMD's continuum of water at 25 °C, with SMD18's radii for Br and I and at least 2 Å for each metal. Elements past Kr have def2's scalar-relativistic core potentials, and there is no other relativity, no spin–orbit coupling and no counterpoise correction. The second continuum is C-PCM, with 1.2 times the van der Waals radii (1.32 Å for H, and at least 2.4 Å for metals) and no surface tensions. The values in a vacuum are on the same structures. There most ions with two or more negative charges don't bind their last electrons, which only the basis holds in. Open shells are unrestricted. Several fillings of the centre's open shell were tried where its levels lie close.", "water": "With outer waters, a water molecule's chemical potential is the step from (H₂O)₁₂ to (H₂O)₁₃, by the means of about 16 searches of each. Without them, it's that of one molecule in the continuum, at 55.34 mol/L.", "properties": "Charges, spins and Wiberg's bond orders are of ωB97M-V's orbitals in SMD, in intrinsic atomic orbitals that are built on the free atoms' Hartree–Fock orbitals. The frontier levels are that calculation's too, where the lowest empty one is often a diffuse state, and the dipole is about the centre of mass.", "tests": "Of 464 species that were searched again with twice the starts, 13 came out over 14 kJ/mol lower with outer waters, which is 2.5 powers of ten in a constant, and 13 as much higher. The largest fall was 25 kJ/mol. Of 925 searches of outer waters on ions that had several, 1 ended over 25 kJ/mol above their middle one, or the lower of two. Such a stray is left out, but wouldn't be noticed in a complex with a ligand, which nearly always has only one. In 189 reactions with no outer waters, ωB97M-V/def2-QZVPPD was 2.9 kJ/mol from the main method on average (4.2% of their free energies' mean size). In 189 reactions with no outer waters, ωB97M-V by Psi4 was 0.9 kJ/mol from the main method on average (1.3% of their free energies' mean size).", "runs": "The runs below include those on rival forms, whose warnings needn't apply to the forms that are used."}, "results": [{"model": "with 12 outer waters", "equation": "[Fe(C₆H₄O₂)(H₂O)₄] + C₆H₄O₂²⁻ ⇌ [Fe(C₆H₄O₂)₂(H₂O)]²⁻ + 3 H₂O", "known_error": "Against 553 binding constants that were measured, or follow from measured constants, ωB97M-V's values with 12 outer waters were 2.5 powers of ten off on average (50% of their mean size), with a mean error of +1.8. The other methods' average misses were: PBE0-D3(BJ) 3.3, r²SCAN-D4 2.9, CCSD(T) 2.5 (on 131). Between like-charged cases that differ only in the ion or the ligand, the 2741 changes were off by 67% of their measured mean size, and 92% of the 1754 of a power of ten or more had the right sign. Within one oxidation state, the 2708 changes were off by 67% of their measured mean size, and 92% of the 1736 of a power of ten or more had the right sign. The check of ωB97M-V, whose marks were 2 powers of ten, 50% and 85%, was missed. For the 172 with a ligand that we class, like this one, as binding by two donors, the mean error was +2.3, with a standard deviation of 1.8. For the 9 with this case's charges, the mean error was +1.2, with a standard deviation of 2.5. For the 8 with this ion, the mean error was +4.6, with a standard deviation of 3.8. For the 9 with this ligand, the mean error was +2.7, with a standard deviation of 2.2.", "scatter": "Independent searches of one solute's outer waters scatter by about 6 kJ/mol, which here is a standard deviation of about 1.5 in the value.", "log₁₀ K of binding": {"ωB97M-V": 4.9, "PBE0-D3(BJ)": 6.5, "r²SCAN-D4": 4.9}, "agreement": "The 3 methods agree in sign, and span 1.6, or 33% of ωB97M-V's value. They share the structures and the model of the water, whose errors aren't in that spread."}, {"model": "with no outer waters", "equation": "[Fe(C₆H₄O₂)(H₂O)₄] + C₆H₄O₂²⁻ ⇌ [Fe(C₆H₄O₂)₂]²⁻ + 4 H₂O", "known_error": "Against 553 binding constants that were measured, or follow from measured constants, ωB97M-V's values with no outer waters were 9.3 powers of ten off on average (185% of their mean size), with a mean error of +9.3. The other methods' average misses were: PBE0-D3(BJ) 10.0, r²SCAN-D4 10.1, LC-ωPBE-D3(BJ) 10.4, CCSD(T) 9.1 (on 188). Between like-charged cases that differ only in the ion or the ligand, the 2741 changes were off by 121% of their measured mean size, and 93% of the 1754 of a power of ten or more had the right sign. Within one oxidation state, the 2708 changes were off by 120% of their measured mean size, and 93% of the 1736 of a power of ten or more had the right sign. The check of ωB97M-V, whose marks were 2 powers of ten, 50% and 85%, was missed. For the 172 with a ligand that we class, like this one, as binding by two donors, the mean error was +9.8, with a standard deviation of 4.6. For the 9 with this case's charges, the mean error was +9.2, with a standard deviation of 4.6. For the 8 with this ion, the mean error was +8.9, with a standard deviation of 8.7. For the 9 with this ligand, the mean error was +15.7, with a standard deviation of 6.3.", "log₁₀ K of binding": {"ωB97M-V": 20.0, "PBE0-D3(BJ)": 20.6, "r²SCAN-D4": 21.2, "LC-ωPBE-D3(BJ)": 21.7}, "agreement": "The 4 methods agree in sign, and span 1.7, or 8% of ωB97M-V's value. They share the structures and the model of the water, whose errors aren't in that spread.", "in_another_continuum": {"ωB97M-V in C-PCM": 27.6}}], "free_energy's_parts_kJ_per_mol": {"ωB97M-V energy in a vacuum": -429.0, "ωB97M-V SMD solvation": 366.8, "B3LYP-D4 nuclear motion, with spin and symmetry": -52.2, "total with no outer waters": -114.3, "ωB97M-V change to the model with outer waters": 86.5, "total with 12 outer waters": -27.8}, "species": [{"species": "[Fe(C₆H₄O₂)(H₂O)₄]", "spin": "quintet", "spins_tried": ["quintet"], "ωB97M-V_⟨S²⟩": 6.006, "coordination_number": 6, "shape": "octahedral", "opposite_each_other": ["H₂O and H₂O", "H₂O and phenolic O of C₆H₄O₂", "H₂O and phenolic O of C₆H₄O₂"], "bonds_to_the_centre": [{"donor": "phenolic O of C₆H₄O₂", "B3LYP-D4_lengths_Å": [2.048, 2.057], "ωB97M-V_bond_orders": [0.26, 0.25]}, {"donor": "H₂O", "B3LYP-D4_lengths_Å": [2.2, 2.218, 2.232, 2.249], "ωB97M-V_bond_orders": [0.14, 0.13, 0.13, 0.12]}], "ωB97M-V_charges_e": {"Fe": 1.39, "C₆H₄O₂": -1.69, "H₂O, on average": 0.07}, "ωB97M-V_spin_on_the_centre": 3.76, "most_positive_proton": {"on": "O", "ωB97M-V_charge_e": 0.43, "B3LYP-D4_bond_length_Å": 0.971}, "ωB97M-V_levels_eV": {"highest filled": -6.963, "lowest empty": 0.54}, "ωB97M-V_dipole_D": 19.39, "ωB97M-V_SMD_solvation_energy_kJ_per_mol": -261.9, "B3LYP-D4_zero_point_energy_kJ_per_mol": 476.2, "symmetry_number": 2, "searched": {"relaxations by the learned potential": 528, "constitutions ranked by DFT": 65, "forms that DFT began to relax": 16}, "other_forms": [{"form": "[Fe(C₆H₄O₂)(H₂O)₃]", "spin": "quintet", "shape": "trigonal bipyramidal", "donors": {"phenolic O of C₆H₄O₂": 2, "H₂O": 3}, "free_energy_above_it_with_no_outer_waters_kJ_per_mol": {"ωB97M-V": 4.3, "PBE0-D3(BJ)": 0.3, "r²SCAN-D4": 6.0, "LC-ωPBE-D3(BJ)": -1.7}}, {"form": "[Fe(C₆H₅O₂)(OH)(H₂O)₂]", "spin": "quintet", "shape": "trigonal bipyramidal", "donors": {"phenolic O of C₆H₅O₂": 1, "phenolic OH of C₆H₅O₂": 1, "OH": 1, "H₂O": 2}, "the_ligands'_movable_protons_are_on": {"phenolic O, bound to the centre": 1}, "free_energy_above_it_with_no_outer_waters_kJ_per_mol": {"ωB97M-V": 5.4, "PBE0-D3(BJ)": 4.7, "r²SCAN-D4": 10.9, "LC-ωPBE-D3(BJ)": -1.0}}], "its_clusters_with_outer_waters": [{"hydrogen_bonds_given_to_the_outer_waters": 8, "hydrogen_bonds_taken_from_them": 5, "ωB97M-V_charge_on_them_e": 0.04, "B3LYP-D4_bonds_to_the_centre_Å": {"phenolic O of C₆H₄O₂": [2.085, 2.132], "H₂O": [2.151, 2.178, 2.212, 2.26]}, "ωB97M-V_chemical_potential_less_that_with_no_outer_waters_kJ_per_mol": -51.8}]}, {"species": "C₆H₄O₂²⁻", "spin": "singlet", "ωB97M-V_most_negative_donor's_charge_e": -0.92, "ωB97M-V_levels_eV": {"highest filled": -6.271, "lowest empty": 1.374}, "ωB97M-V_dipole_D": 12.17, "ωB97M-V_SMD_solvation_energy_kJ_per_mol": -926.7, "B3LYP-D4_zero_point_energy_kJ_per_mol": 218.0, "symmetry_number": 2, "searched": {"relaxations by the learned potential": 132, "constitutions ranked by DFT": 1, "forms that DFT began to relax": 3}, "its_clusters_with_outer_waters": [{"hydrogen_bonds_given_to_the_outer_waters": 0, "hydrogen_bonds_taken_from_them": 6, "ωB97M-V_charge_on_them_e": -0.68, "ωB97M-V_chemical_potential_less_that_with_no_outer_waters_kJ_per_mol": -67.7}, {"hydrogen_bonds_given_to_the_outer_waters": 0, "hydrogen_bonds_taken_from_them": 6, "ωB97M-V_charge_on_them_e": -0.68, "ωB97M-V_chemical_potential_less_that_with_no_outer_waters_kJ_per_mol": -67.4}, {"hydrogen_bonds_given_to_the_outer_waters": 0, "hydrogen_bonds_taken_from_them": 6, "ωB97M-V_charge_on_them_e": -0.65, "ωB97M-V_chemical_potential_less_that_with_no_outer_waters_kJ_per_mol": -65.4}]}, {"species": "[Fe(C₆H₄O₂)₂]²⁻", "spin": "quintet", "spins_tried": ["quintet"], "ωB97M-V_⟨S²⟩": 6.021, "coordination_number": 4, "shape": "square planar", "bonds_to_the_centre": [{"donor": "phenolic O of C₆H₄O₂", "B3LYP-D4_lengths_Å": [2.017, 2.017, 2.017, 2.017], "ωB97M-V_bond_orders": [0.27, 0.27, 0.27, 0.27]}], "ωB97M-V_charges_e": {"Fe": 1.33, "C₆H₄O₂, on average": -1.67}, "ωB97M-V_spin_on_the_centre": 3.72, "ωB97M-V_levels_eV": {"highest filled": -6.907, "lowest empty": 1.023}, "ωB97M-V_dipole_D": 0.02, "ωB97M-V_SMD_solvation_energy_kJ_per_mol": -698.6, "B3LYP-D4_zero_point_energy_kJ_per_mol": 451.0, "symmetry_number": 4, "searched": {"relaxations by the learned potential": 384, "constitutions ranked by DFT": 56, "forms that DFT began to relax": 18}, "B3LYP-D4_harmonic_wavenumbers_cm⁻¹": "25 26 46 76 154 177 186 190 194 272 314 317 323 472 473 486 497 510 534 585 586 599 603 616 617 752 752 763 764 797 802 860 865 870 874 932 932 973 974 1041 1041 1105 1105 1142 1142 1224 1227 1274 1283 1284 1287 1360 1360 1470 1470 1510 1513 1610 1610 1615 1616 3154 3154 3159 3160 3169 3169 3182 3182", "B3LYP-D4_atoms_Å": "Fe 0.000 0.000 0.000; O -1.517 1.284 -0.340; C -2.460 1.203 0.609; C -3.625 1.983 0.616; C -4.575 1.846 1.644; C -4.363 0.926 2.674; C -3.200 0.136 2.682; C -2.243 0.258 1.666; O -1.116 -0.465 1.615; H -3.782 2.702 -0.194; H -5.478 2.464 1.633; H -5.098 0.817 3.476; H -3.025 -0.587 3.485; O 1.510 -1.294 0.335; C 2.451 -1.218 -0.616; C 3.609 -2.008 -0.630; C 4.556 -1.878 -1.661; C 4.349 -0.953 -2.687; C 3.193 -0.151 -2.689; C 2.239 -0.268 -1.670; O 1.118 0.465 -1.613; H 3.762 -2.730 0.179; H 5.453 -2.504 -1.655; H 5.082 -0.848 -3.492; H 3.022 0.576 -3.489", "forms_compared_with_outer_waters": {"about": "Each is from its own search, and as DFT left it. Their free energies are by ωB97M-V and the learned potential's vibrations, and are unsure by about 10 kJ/mol. ", "forms": [{"form": "[Fe(C₆H₄O₂)₂(H₂O)]²⁻", "spin": "quintet", "shape": "square pyramidal", "donors": {"phenolic O of C₆H₄O₂": 4, "H₂O": 1}, "free_energy_kJ_per_mol": 0}, {"form": "[Fe(C₆H₄O₂)₂]²⁻", "spin": "quintet", "shape": "tetrahedral", "donors": {"phenolic O of C₆H₄O₂": 4}, "free_energy_kJ_per_mol": 15}]}, "its_clusters_with_outer_waters": [{"its_form_in_this_cluster": {"form": "[Fe(C₆H₄O₂)₂(H₂O)]²⁻", "spin": "quintet", "shape": "square pyramidal", "donors": {"phenolic O of C₆H₄O₂": 4, "H₂O": 1}}, "hydrogen_bonds_given_to_the_outer_waters": 2, "hydrogen_bonds_taken_from_them": 8, "ωB97M-V_charge_on_them_e": -0.56, "B3LYP-D4_bonds_to_the_centre_Å": {"phenolic O of C₆H₄O₂": [2.072, 2.074, 2.109, 2.125], "H₂O": [2.151]}, "ωB97M-V_chemical_potential_less_that_with_no_outer_waters_kJ_per_mol": -68.2}], "the_first_cluster's_B3LYP-D4_atoms_Å": "Fe 0.000 0.000 0.000; O -1.561 1.313 -0.535; C -2.615 0.659 -1.056; C -3.721 1.309 -1.621; C -4.794 0.569 -2.143; C -4.767 -0.828 -2.100; C -3.666 -1.492 -1.536; C -2.587 -0.767 -1.014; O -1.506 -1.346 -0.463; H -3.734 2.402 -1.648; H -5.649 1.091 -2.581; H -5.601 -1.409 -2.503; H -3.635 -2.585 -1.497; O 1.742 1.018 -0.481; C 2.853 0.341 -0.147; C 4.131 0.914 -0.135; C 5.254 0.149 0.220; C 5.102 -1.197 0.563; C 3.827 -1.787 0.552; C 2.698 -1.036 0.202; O 1.454 -1.541 0.154; H 4.237 1.969 -0.406; H 6.244 0.612 0.227; H 5.973 -1.797 0.841; H 3.698 -2.841 0.815; O 0.148 0.620 2.054; H -0.514 0.229 2.678; H 0.126 1.602 2.190; O 1.439 3.640 -0.121; H 1.657 2.671 -0.221; H 0.722 3.754 -0.779; O -2.507 3.933 -3.948; H -1.806 3.695 -3.289; H -2.146 4.696 -4.423; O -1.712 -0.593 3.621; H -1.361 -0.910 4.467; H -1.776 -1.403 3.043; O 1.378 1.558 -3.098; H 0.852 0.782 -3.401; H 1.585 1.345 -2.150; O 0.074 3.343 2.251; H 0.593 3.527 1.428; H -0.864 3.387 1.950; O -0.595 3.239 -2.115; H 0.098 2.720 -2.591; H -1.006 2.554 -1.516; O -0.997 -3.936 -1.105; H -0.454 -4.170 -0.328; H -1.260 -2.997 -0.908; O -1.849 -2.641 1.885; H -1.818 -2.138 1.029; H -0.996 -3.129 1.866; O 1.143 -2.604 -2.325; H 0.415 -3.226 -2.102; H 1.310 -2.177 -1.444; O 0.633 -3.769 1.263; H 1.050 -2.935 0.883; H 1.328 -4.219 1.764; O -0.146 -0.672 -3.749; H -0.105 -0.934 -4.680; H 0.321 -1.399 -3.256; O -2.454 3.161 1.165; H -3.075 2.707 1.754; H -2.135 2.454 0.532"}], "run_times": ["a search by a learned potential (OrbMol-v2, with a cheap continuum), with single points by B3LYP-D4 in C-PCM water in PySCF, 3 runs (3 to 28 atoms): 18 to 1,478 s each on 8 vCPUs (AMD EPYC, Intel Xeon).", "relaxation of the likeliest forms by B3LYP-D4 in C-PCM water, in PySCF, 5 runs (25 to 34 atoms): 818 to 5,104 s each on 16 vCPUs (AMD EPYC, Intel Xeon).", "a search by a learned potential (OrbMol-v2, with a cheap continuum), with single points and forces by B3LYP-D4 in C-PCM water in PySCF, 2 runs (28 atoms): 1,753 to 2,047 s each on 8 vCPUs (AMD EPYC, Intel Xeon).", "relaxation of the likeliest forms by B3LYP-D4 in C-PCM water, in PySCF, 2 runs (3 to 12 atoms): 17 to 85 s each on 4 vCPUs (AMD EPYC).", "vibrations by B3LYP-D4 in C-PCM water, in PySCF, 2 runs (3 to 12 atoms): 5 to 221 s each on 4 vCPUs (AMD EPYC).", "def2-TZVPD single points in PySCF, in four functionals in SMD water, and in ωB97M-V also in C-PCM and a vacuum, 9 runs (3 to 25 atoms): 11 to 1,914 s each on 4 vCPUs (AMD EPYC, Intel Xeon).", "def2-TZVPD single points in PySCF, in four functionals in SMD water, and in ωB97M-V also in C-PCM and a vacuum, 7 runs (25 to 31 atoms): 979 to 2,128 s each on 8 vCPUs (AMD EPYC, Intel Xeon).", "vibrations by B3LYP-D4 in C-PCM water, in PySCF, 4 runs (22 to 25 atoms): 1,015 to 1,373 s each on 16 vCPUs (AMD EPYC, Intel Xeon).", "relaxation of the likeliest forms by B3LYP-D4 in C-PCM water, in PySCF (22 atoms): 278 s on 8 vCPUs (AMD EPYC).", "a search of outer waters by a learned potential (OrbMol-v2, with a cheap continuum), 6 runs (48 to 64 atoms): 1,015 to 1,849 s each on 32 vCPUs (AMD EPYC).", "relaxation with outer waters by B3LYP-D4 in C-PCM water, in PySCF, 5 runs (61 to 64 atoms): 1,847 to 4,057 s each on 32 vCPUs (AMD EPYC, Intel Xeon).", "vibrations with outer waters by B3LYP-D4 in C-PCM water, in PySCF, 17 runs (48 to 64 atoms): 985 to 7,595 s each on 32 vCPUs (AMD EPYC, Intel Xeon).", "def2-TZVPD single points in PySCF, in three functionals in SMD water, 2 runs (61 atoms): 1,580 to 1,720 s each on 32 vCPUs (AMD EPYC).", "relaxation with outer waters by B3LYP-D4 in C-PCM water, in PySCF, 3 runs (48 atoms): 545 to 1,096 s each on 16 vCPUs (AMD EPYC).", "def2-TZVPD single points in PySCF, in three functionals in SMD water, 3 runs (48 atoms): 778 to 1,150 s each on 16 vCPUs (AMD EPYC, Intel Xeon).", "a search by a learned potential (OrbMol-v2, with a cheap continuum), with single points and forces by B3LYP-D4 in C-PCM water in PySCF (37 atoms): 3,710 s on 16 vCPUs (AMD EPYC).", "a search by a learned potential (OrbMol-v2, with a cheap continuum and a closed-shell stand-in for the centre), with single points and forces by B3LYP-D4 in C-PCM water in PySCF (37 atoms): 3,664 s on 16 vCPUs (Intel Xeon).", "a search for forms with more bound waters by a learned potential (OrbMol-v2, with a cheap continuum), with single points by B3LYP-D4 in C-PCM water in PySCF (31 atoms): 516 s on 8 vCPUs (AMD EPYC).", "a search of outer waters by a learned potential (OrbMol-v2, with a cheap continuum), with a closed-shell stand-in for the centre, 2 runs (61 to 64 atoms): 1,069 to 1,996 s each on 32 vCPUs (AMD EPYC, Intel Xeon).", "def2-TZVPD single points in PySCF, in three functionals in SMD water (64 atoms): 1,742 s on 60 vCPUs (Intel Xeon)."]}